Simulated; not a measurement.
{"material": "ZrO2 with Ca on 6.25% of the cation sites and compensating vacancies on 3.12% of the O sites, stress-free", "series": ["Fluorite oxides with 2 Ca on cation sites and 2 anion vacancies, in a cell of 32 formula units, stress-free: the host changes", "ZrO2 with 2 X on cation sites and 2 anion vacancies, in a cell of 32 formula units, stress-free: the element X changes", "ZrO2 with n Ca on cation sites and n anion vacancies, in a cell of 32 formula units, stress-free: the number n changes"], "method": "Plane-wave PAW DFT in our DFT code, with static nuclei, in a neutral periodic cell of 32 formula units, Zr30Ca2O62. Structures were searched with the learned potential PET-MAD, which also proposed the steps, and relaxed on r²SCAN+rVV10's forces at the k-point (¼, ¼, ¼). Values in r²SCAN, PBEsol and LDA are each relaxed again in that functional, on its own lattice, and HSE06's are single points on the r²SCAN+rVV10 structures. Energies, gaps and charges are taken on four k-points that include Γ, after a search for lower electronic states, which also tries spin in the main method, and in the others if the gap is narrow. A gap is between the last filled and the first empty level there, a defect's included. The smooth cutoff is centred at 570 eV, or 510 eV in HSE06. The cell's edges are free and its angles held, but for the monoclinic phase's own. The polar phase's long axis is a, its polar and spacer layers alternate along b, and its polar axis is c. Space groups are those of the pure oxides. Each phase was tested for a plateau by relaxing its atoms further, towards 0.001 eV/Å, and then its cell if they moved, and any fall of over 0.5 meV per formula unit was kept. The cations are in one fixed quasi-random arrangement. Coordinations are Hoppe's effective ones, with their weighted bond lengths. PET-MAD tried each compensating vacancy or guest anion on each site in turn, separately in each stress-free phase. With several such vacancies that reaches only a few of their arrangements, so a phase's lowest one may lie several to tens of meV per formula unit under the one that is given. The search for the tetragonal phase leans against forms in which Hf and Zr lose their eighth bond, and of two searches for a sevenfold phase, one that keeps it whole is preferred to one that half collapses. Two cells' levels are lined up by the mean electrostatic potential at their O atoms. There is no vibrational, surface or interface energy.", "known_errors": ["The checks against measurements give mean differences, for r²SCAN+rVV10 unless another method is named. Our marks were set beforehand. A value's is in brackets, and changes between compositions or stresses have to be within 50% of their size, with 80% going the right way.", "The polar phase's lattice constants, against measured ones of HfO2 with Ce, Y or Zr and of ZrO2: 0.6% off on 16 values (mark 1%). This met our marks.", "The HSE06 gap, against a film of Hf0.5Zr0.5O2: 6% too high on 1 value (mark 10%). This met our marks.", "The tetragonal phase's energy over the monoclinic's at 0 K, against the heats of that change in hot HfO2 and ZrO2: 28% too high on 2 values (mark 30%); the change is 98% off. This missed our marks.", "Whether the dopants with which one lab found a high remanent polarisation (Y, La, Sr, Ba, Nd, Sm and Er) favour polar over monoclinic HfO2, at 6.25%, more than those with a low one (Al, Ga, In, Mg, Co and Ni): 42 of 42 pairs go the right way. This met our marks. The order within either group wasn't tested.", "Which way HfO2's phases move with more Y, Sr, Ba, Mg or Ce, against experiment: 5 of 6 go the right way. This met our marks. The wrong one is Mg's.", "Other dopants weren't checked, nor the effects of vacancies or strain.", "VASP's r²SCAN+rVV10 differs by 6% on 23 energies (of 36 meV per formula unit on average).", "In undoped crystals, on 33 energies (of 47 meV per formula unit on average), the differences from the RPA are 6% for r²SCAN+rVV10, 33% for r²SCAN, 13% for PBEsol, 35% for LDA and 50% for HSE06.", "A doped cell's stress-free phases are searched twice, the second time harder. So a lower form may remain.", "Another quasi-random arrangement of the dopants changed 84 energies between phases by 24% on average, and 28 meV per formula unit at most."], "doubts": ["Some of these results are doubtful; see the notes after them."], "energy_over_the_polar_phase_meV_per_formula_unit": {"monoclinic (P2₁/c)": {"r²SCAN+rVV10": -18.5, "r²SCAN": -35.4, "PBEsol": -36.3, "HSE06": -47.4, "methods_agree_on_the_sign": "yes among these, but the polar phase isn't kept in LDA"}, "antipolar orthorhombic (Pbca)": {"r²SCAN+rVV10": -13.7, "r²SCAN": -12.0, "PBEsol": -11.3, "HSE06": -8.0, "methods_agree_on_the_sign": "yes among these, but the polar phase isn't kept in LDA"}, "tetragonal (P4₂/nmc)": {"r²SCAN+rVV10": -23.4, "r²SCAN": -19.2, "PBEsol": -21.4, "HSE06": -18.3, "methods_agree_on_the_sign": "yes among these, but the polar phase isn't kept in LDA"}}, "lowest_of_these": {"r²SCAN+rVV10": "tetragonal", "r²SCAN": "monoclinic", "PBEsol": "monoclinic", "HSE06": "monoclinic"}, "r²SCAN+rVV10_over_the_polar_phase_in_two_other_quasi_random_arrangements_searched_once_meV_per_formula_unit": [{"monoclinic": -19.1, "antipolar": -29.0, "tetragonal": -25.7}, {"monoclinic": -24.6, "antipolar": -16.1, "tetragonal": -31.1}], "changes": {"from": "ZrO2, stress-free", "the monoclinic (P2₁/c) phase's energy over the polar phase's, in meV per formula unit": {"r²SCAN+rVV10": 15.7, "r²SCAN": 15.0, "PBEsol": 16.4, "HSE06": 15.3, "methods_agree_on_the_sign": "yes among these, but the polar phase isn't kept in LDA"}, "the antipolar orthorhombic (Pbca) phase's energy over the polar phase's, in meV per formula unit": {"r²SCAN+rVV10": 0.1, "r²SCAN": -2.0, "PBEsol": -0.1, "HSE06": -0.6, "methods_agree_on_the_sign": "too close to tell among these, but the polar phase isn't kept in LDA"}, "the tetragonal (P4₂/nmc) phase's energy over the polar phase's, in meV per formula unit": {"r²SCAN+rVV10": -50.2, "r²SCAN": -49.6, "PBEsol": -47.4, "HSE06": -50.0, "methods_agree_on_the_sign": "yes among these, but the polar phase isn't kept in LDA"}, "the polar phase's gap, in eV": {"r²SCAN+rVV10": -0.18, "r²SCAN": -0.18, "PBEsol": -0.15, "HSE06": -0.18, "methods_agree_on_the_sign": "yes among these, but the polar phase isn't kept in LDA"}, "the polar phase's last filled and first empty levels, in eV": {"HSE06": [0.04, -0.14]}}, "phases": {"polar orthorhombic (Pca2₁)": {"search": "PET-MAD relaxed 203 starts, of which 178 kept this phase, and r²SCAN+rVV10 refined 18.", "r²SCAN+rVV10": {"a_b_c_A": [5.221, 5.091, 5.134], "volume_per_cation_site_A3": 34.11, "by_element": {"Ca": {"coordination": 6.9, "bond_A": 2.373, "bader_charge_e": 1.6}, "Zr": {"coordination": 6.6, "bond_A": 2.143, "bader_charge_e": 2.69}, "O": {"coordination": 3.4, "bond_A": 2.15, "bader_charge_e": -1.35}}, "mean_anion_shifts_from_fluorite_A": {"tetragonal_along_a": 0.251, "polar_along_c": 0.177, "antipolar_along_c": 0.163}, "rms_shift_from_the_pure_phase_A": 0.31}, "r²SCAN": {"a_b_c_A": [5.239, 5.101, 5.146]}, "PBEsol": {"a_b_c_A": [5.206, 5.079, 5.121]}, "gap_eV": {"r²SCAN+rVV10": 4.22, "r²SCAN": 4.22, "PBEsol": 3.72, "HSE06": 5.34}, "lowest_sites_found": [{"what": "anion vacancy", "bonded_sites": ["Zr", "Zr", "Zr"], "nearest_dopant_A": 4.4, "nearest_vacancy_A": 5.8}, {"what": "anion vacancy", "bonded_sites": ["Ca", "Zr", "Zr"], "nearest_dopant_A": 2.0, "nearest_vacancy_A": 5.8}]}, "monoclinic (P2₁/c)": {"search": "PET-MAD relaxed 171 starts, of which 171 kept this phase, and r²SCAN+rVV10 refined 16.", "r²SCAN+rVV10": {"a_b_c_A": [5.336, 5.166, 5.199], "angles_deg": [90.0, 90.0, 98.7], "volume_per_cation_site_A3": 35.42, "by_element": {"Ca": {"coordination": 5.9, "bond_A": 2.265, "bader_charge_e": 1.57}, "Zr": {"coordination": 6.5, "bond_A": 2.136, "bader_charge_e": 2.68}, "O": {"coordination": 3.4, "bond_A": 2.142, "bader_charge_e": -1.34}}}, "r²SCAN": {"a_b_c_A": [5.356, 5.181, 5.205], "angles_deg": [90.0, 90.0, 98.8]}, "PBEsol": {"a_b_c_A": [5.323, 5.157, 5.191], "angles_deg": [90.0, 90.0, 99.0]}, "LDA": {"a_b_c_A": [5.276, 5.119, 5.155], "angles_deg": [90.0, 90.0, 99.1]}, "gap_eV": {"r²SCAN+rVV10": 3.82, "r²SCAN": 3.89, "PBEsol": 3.43, "LDA": 3.38, "HSE06": 4.95}, "last_filled_and_first_empty_levels'_shifts_from_the_polar_phase_eV": {"HSE06": [-0.07, -0.45]}, "lowest_sites_found": [{"what": "anion vacancy", "bonded_sites": ["Ca", "Zr", "Zr"], "nearest_dopant_A": 2.0, "nearest_vacancy_A": 6.2}, {"what": "anion vacancy", "bonded_sites": ["Ca", "Zr", "Zr"], "nearest_dopant_A": 2.0, "nearest_vacancy_A": 6.2}]}, "antipolar orthorhombic (Pbca)": {"search": "PET-MAD relaxed 171 starts, of which 171 kept this phase, and r²SCAN+rVV10 refined 12.", "r²SCAN+rVV10": {"a_b_c_A": [5.275, 5.033, 5.124], "volume_per_cation_site_A3": 34.01, "by_element": {"Ca": {"coordination": 5.8, "bond_A": 2.315, "bader_charge_e": 1.59}, "Zr": {"coordination": 6.6, "bond_A": 2.142, "bader_charge_e": 2.68}, "O": {"coordination": 3.4, "bond_A": 2.145, "bader_charge_e": -1.35}}}, "r²SCAN": {"a_b_c_A": [5.285, 5.047, 5.138]}, "PBEsol": {"a_b_c_A": [5.262, 5.023, 5.111]}, "LDA": {"a_b_c_A": [5.223, 4.987, 5.07]}, "gap_eV": {"r²SCAN+rVV10": 3.98, "r²SCAN": 4.04, "PBEsol": 3.56, "LDA": 3.53, "HSE06": 5.12}, "last_filled_and_first_empty_levels'_shifts_from_the_polar_phase_eV": {"HSE06": [-0.15, -0.37]}, "lowest_sites_found": [{"what": "anion vacancy", "bonded_sites": ["Ca", "Zr", "Zr"], "nearest_dopant_A": 2.0, "nearest_vacancy_A": 6.6}, {"what": "anion vacancy", "bonded_sites": ["Ca", "Zr", "Zr"], "nearest_dopant_A": 2.0, "nearest_vacancy_A": 6.6}]}, "tetragonal (P4₂/nmc)": {"search": "PET-MAD relaxed 171 starts, of which 170 kept this phase, and r²SCAN+rVV10 refined 18.", "r²SCAN+rVV10": {"a_b_c_A": [5.112, 5.107, 5.171], "volume_per_cation_site_A3": 33.74, "by_element": {"Ca": {"coordination": 7.1, "bond_A": 2.371, "bader_charge_e": 1.6}, "Zr": {"coordination": 6.7, "bond_A": 2.151, "bader_charge_e": 2.69}, "O": {"coordination": 3.4, "bond_A": 2.159, "bader_charge_e": -1.35}}, "rms_shift_from_the_pure_phase_A": 0.22, "share_of_Hf_and_Zr_with_eight_bonds_of_those_that_vacancies_allow": 0.8}, "r²SCAN": {"a_b_c_A": [5.124, 5.12, 5.193]}, "PBEsol": {"a_b_c_A": [5.102, 5.098, 5.15]}, "LDA": {"a_b_c_A": [5.055, 5.046, 5.089]}, "gap_eV": {"r²SCAN+rVV10": 4.48, "r²SCAN": 4.49, "PBEsol": 3.95, "LDA": 3.86, "HSE06": 5.61}, "last_filled_and_first_empty_levels'_shifts_from_the_polar_phase_eV": {"HSE06": [-0.13, 0.14]}, "lowest_sites_found": [{"what": "anion vacancy", "bonded_sites": ["Ca", "Zr", "Zr", "Zr"], "nearest_dopant_A": 2.1, "nearest_vacancy_A": 5.7}, {"what": "anion vacancy", "bonded_sites": ["Zr", "Zr", "Zr", "Zr"], "nearest_dopant_A": 4.3, "nearest_vacancy_A": 5.7}]}, "non-polar orthorhombic (Pbcn)": {"search": "PET-MAD relaxed 387 starts, of which 0 kept this phase, and r²SCAN+rVV10 refined 2.", "not_found": "In r²SCAN+rVV10 it relaxed to a structure nearer to the tetragonal phase. It ended 0.24 Å rms from the pure tetragonal phase, with 0 atoms over 0.7 Å from its sites, and 16% of the way to the antipolar phase. That end lies at +2.9 meV per formula unit from the polar phase."}}, "r²SCAN+rVV10_structure_of_the_polar_phase": {"cell_A": [[10.441, 0.0, 0.0], [0.0, 10.182, 0.0], [0.0, 0.0, 10.268]], "fractional_positions": {"Ca": "0.0081 0.0215 0.0175; 0.2406 0.4988 0.2439", "Zr": "0.0198 0.0056 0.4994; 0.0086 0.2517 0.2634; 0.9850 0.2459 0.7534; 0.0067 0.5211 0.9987; 0.0163 0.5095 0.4945; 0.9890 0.7447 0.2506; 0.9956 0.7342 0.7378; 0.2430 0.0058 0.2501; 0.2312 0.0074 0.7515; 0.2678 0.2416 0.9902; 0.2672 0.2382 0.4888; 0.2423 0.4952 0.7549; 0.2577 0.7476 0.9965; 0.2682 0.7430 0.5004; 0.5174 0.9999 0.9952; 0.5185 0.0087 0.4917; 0.5009 0.2400 0.2385; 0.4875 0.2425 0.7385; 0.4873 0.5040 0.9908; 0.4969 0.4979 0.5040; 0.4811 0.7339 0.2485; 0.4897 0.7477 0.7475; 0.7541 0.0103 0.2490; 0.7397 0.0119 0.7456; 0.7494 0.2460 0.9966; 0.7673 0.2444 0.4965; 0.7351 0.5082 0.2769; 0.7358 0.5068 0.7570; 0.7310 0.7374 0.0243; 0.7614 0.7486 0.5081", "O": "0.1565 0.1604 0.1370; 0.1226 0.1335 0.3780; 0.1405 0.1435 0.6250; 0.1201 0.1574 0.8723; 0.0468 0.4090 0.1576; 0.1444 0.3780 0.4101; 0.0768 0.4037 0.6719; 0.1686 0.4096 0.9290; 0.1165 0.6620 0.1139; 0.1121 0.6440 0.3784; 0.1395 0.6369 0.6217; 0.1136 0.6384 0.8663; 0.0775 0.9147 0.2008; 0.1898 0.9095 0.4325; 0.0716 0.9041 0.6702; 0.1623 0.8985 0.9115; 0.3971 0.1073 0.1210; 0.3769 0.1119 0.3686; 0.3891 0.1142 0.6180; 0.3670 0.1099 0.8711; 0.3909 0.3618 0.1154; 0.4144 0.3550 0.3816; 0.3377 0.3682 0.6237; 0.3949 0.3664 0.8663; 0.3806 0.6205 0.1165; 0.3676 0.6135 0.3822; 0.3906 0.6167 0.6310; 0.3582 0.6155 0.8744; 0.3292 0.8517 0.1629; 0.4331 0.8509 0.4122; 0.3255 0.8513 0.6700; 0.4252 0.8491 0.9135; 0.6437 0.1107 0.1167; 0.6256 0.1406 0.3688; 0.6389 0.1445 0.6202; 0.6089 0.1430 0.8726; 0.6653 0.3498 0.1703; 0.6578 0.4000 0.4310; 0.5770 0.4071 0.6730; 0.6528 0.4014 0.9162; 0.6188 0.6072 0.1355; 0.6157 0.6393 0.3815; 0.6418 0.6425 0.6347; 0.6050 0.6418 0.8837; 0.5940 0.8666 0.1458; 0.6837 0.9051 0.4092; 0.5790 0.9045 0.6583; 0.6880 0.9005 0.9089; 0.8805 0.1659 0.1369; 0.8763 0.1123 0.3790; 0.8901 0.1140 0.6253; 0.8569 0.1187 0.8737; 0.8931 0.3715 0.3820; 0.8253 0.3538 0.6571; 0.8996 0.3730 0.9080; 0.8658 0.6066 0.1359; 0.8642 0.6209 0.3864; 0.8894 0.6060 0.6309; 0.8635 0.6549 0.8853; 0.8453 0.8665 0.1398; 0.9272 0.8509 0.4208; 0.8300 0.8500 0.6750"}}, "notes_on_the_results": {"doubts": ["The cell that is listed as the polar phase is strongly distorted, and lies 42% of the way to the tetragonal phase. The other energies count from it.", "In LDA, the polar phase relaxed to a structure nearer to the cubic phase. It ended 0.26 Å rms from the pure cubic phase, with 1 atom over 0.7 Å from its sites, and 15% of the way to the polar phase."]}, "run_times": ["one phase's search with PET-MAD, and its r²SCAN+rVV10 relaxations in our DFT code, 15 runs (94 atoms): 1,009 to 3,082 s each on 4 vCPUs (AMD EPYC).", "one phase's search with PET-MAD, and its r²SCAN+rVV10 relaxations in our DFT code, 5 runs (94 atoms): 1,686 to 4,144 s each on 8 vCPUs (AMD EPYC).", "tighter r²SCAN+rVV10 relaxations of the phases in our DFT code, 12 runs (94 atoms): 45 to 172 s each on 8 vCPUs (AMD EPYC, Intel Xeon).", "r²SCAN+rVV10 single points in our DFT code, with a search for lower electronic states and Bader charges (94 atoms): 899 s on 8 vCPUs (AMD EPYC).", "the phases, bands and saddle relaxed again in r²SCAN, in our DFT code, with steps from PET-MAD (94 atoms): 1,565 s on 4 vCPUs (AMD EPYC).", "tighter r²SCAN relaxations of the phases in our DFT code (94 atoms): 1,035 s on 8 vCPUs (Intel Xeon).", "r²SCAN single points in our DFT code, with a search for lower electronic states (94 atoms): 330 s on 8 vCPUs (AMD EPYC).", "the phases, bands and saddle relaxed again in PBEsol, in our DFT code, with steps from PET-MAD (94 atoms): 909 s on 4 vCPUs (AMD EPYC).", "tighter PBEsol relaxations of the phases in our DFT code (94 atoms): 144 s on 8 vCPUs (AMD EPYC).", "PBEsol single points in our DFT code, with a search for lower electronic states (94 atoms): 93 s on 8 vCPUs (AMD EPYC).", "the phases, bands and saddle relaxed again in LDA, in our DFT code, with steps from PET-MAD (94 atoms): 425 s on 4 vCPUs (AMD EPYC).", "tighter LDA relaxations of the phases in our DFT code (94 atoms): 579 s on 8 vCPUs (Intel Xeon).", "LDA single points in our DFT code, with a search for lower electronic states (94 atoms): 32 s on 8 vCPUs (AMD EPYC).", "HSE06 single points in our DFT code, with a search for lower electronic states (94 atoms): 57 s on one H200.", "r²SCAN+rVV10 single points in our DFT code, with a search for lower electronic states, 2 runs (94 atoms): 112 s each on 8 vCPUs (AMD EPYC)."]}